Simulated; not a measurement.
{"formula": "In2BP3O12", "space_group": "P6_3/m", "property": "an insulator's quasiparticle gap, as photoemission measures it", "method": {"name": "G₀W₀, starting from the crystal as relaxed in r²SCAN", "program": "dft", "settings": {"start": "r²SCAN"}, "as_run": ["G₀W₀ from r²SCAN, by the DFT code, on the structure that r²SCAN relaxed in the DFT code, with the screening's full dependence on frequency and without spin–orbit coupling or phonons."], "by_quantity": ["band gap, least direct gap: G₀W₀ from r²SCAN"], "in_general": "One step of many-body perturbation theory corrects a starting functional's band edges for screened exchange and correlation. Excitons, phonons and spin–orbit coupling, which usually lower absorption edges, are left out. Started from r²SCAN it averaged 0.1 eV above 24 simple solids' measured gaps, and started from HSE06 0.3, scattering by 0.2. From r²SCAN, shallow filled d levels left gaps too narrow, by 1.4 eV in CuCl and 0.5 in ZnO, probably partly because our basis is incomplete. The DFT code calculates the quasiparticle levels. Our own scripts extrapolate them in plane waves and k-points, interpolate the corrections onto the crystal's denser bands, and for heavy atoms may estimate spin–orbit coupling from its effect in r²SCAN.", "caveats": ["Leaving out phonons usually makes such a gap too wide, but G₀W₀ itself can fall short here, and the two errors then partly cancel: against measured gaps with the phonons' narrowing removed, G₀W₀ from r²SCAN was 0.3 eV too narrow in MgO and 0.9 in LiF."]}, "notes": ["G₀W₀ from r²SCAN, by the DFT code, on the structure that r²SCAN relaxed in the DFT code, with the screening's full dependence on frequency and without spin–orbit coupling or phonons."], "structure": {"cell": {"a": 8.205, "c": 7.8}, "sites": [["In", "4f", "1/3", "2/3", 0.0447], ["B", "2a", 0, 0, 0.25], ["P", "6h", 0.3501, 0.0417, 0.25], ["O", "6h", 0.0612, 0.1878, 0.25], ["O", "6h", 0.1244, 0.5131, 0.25], ["O", "12i", 0.1542, 0.735, 0.5866]], "relaxed_in": "r²SCAN", "starting_structure": "a measured one from the Crystallography Open Database"}, "values": {"band_gap_by_G₀W₀_from_r²SCAN_in_eV": 7.51, "least_direct_gap_by_G₀W₀_from_r²SCAN_in_eV": 7.51, "excess_of_the_least_direct_gap_over_the_band_gap_by_G₀W₀_from_r²SCAN_in_eV": 0}, "notes_on_the_results": {"notes": ["Band gap by G₀W₀: 7.51 eV, direct, at Γ. Other k-points, in another valley or along a flat band, lie so near an edge in energy that whether the gap is direct is too close to tell. Taken at face value, the valence band is 0.03 eV lower at K than at Γ.", "In r²SCAN, G₀W₀'s two edge states lie 4.86 eV apart. With bare exact exchange in place of r²SCAN's exchange and correlation they would lie 14.9 eV apart, so screening takes back 7.4 eV. The quasiparticles' weights Z are 0.80 at the top and 0.86 at the bottom.", "Convergence: 27 k-points, with the screening and the empty bands cut off at 100 eV, give an unconverged 7.08 eV. Extrapolating the mesh, from 8 and 27 points, changes that by −0.01 eV. Extrapolating the basis, by runs with harder PAW files and cutoffs of up to 260 eV on a coarser mesh, and by a remainder that is fitted to higher cutoffs in small cells, changes it by +0.44 eV. The numerical error is about ±0.08 eV, mostly from the basis.", "Leaving out phonons usually makes such a gap too wide, but G₀W₀ itself can fall short here, and the two errors then partly cancel: against measured gaps with the phonons' narrowing removed, G₀W₀ from r²SCAN was 0.3 eV too narrow in MgO and 0.9 in LiF. Spin–orbit coupling changes r²SCAN's gap by under 0.02 eV."], "on_the_method": {"caveats": ["The numerical error is about ±0.08 eV, mostly from the basis."], "uncertainty_of_the_calculation": {"band gap": "0.08 eV"}}}, "run_times": {"this_calculation": ["G₀W₀@r²SCAN quasiparticle energies with their ground state, 2 runs (36 atoms): 37 s (2×2×2 k-mesh, 1,149 bands, 100 eV screening cutoff) and 37 s (1 k-point, 2,321 bands, 165 eV screening cutoff) on 16 vCPUs (AMD EPYC).", "G₀W₀@r²SCAN quasiparticle energies with their ground state, 2 runs (36 atoms): 39 s (1 k-point, 4,462 bands, 260 eV screening cutoff) and 42 s (3×3×3 k-mesh, 1,149 bands, 100 eV screening cutoff) on 60 vCPUs (AMD EPYC).", "G₀W₀@r²SCAN quasiparticle energies with their ground state, 2 runs (36 atoms, 1 k-point): 12 s (1,149 bands, 100 eV screening cutoff) and 25 s (1,243 bands, 105 eV screening cutoff) on 4 vCPUs (AMD EPYC).", "r²SCAN single point with band energies (36 atoms, 3×3×3 k-mesh, bands at 5 k-points): 8 s on 4 vCPUs (AMD EPYC).", "r²SCAN+SOC single point with band energies (36 atoms, 3×3×3 k-mesh, with a search for the band edges over many further k-points): 37 s on 16 vCPUs (AMD EPYC).", "Together these used 1.9 vCPU-hours."]}}